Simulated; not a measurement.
{"formula": "Ti12Sn3Sb", "space_group": "Pmmm", "property": "magnetic ground state among collinear orders", "method": {"name": "r²SCAN", "program": "dft", "known_error": "On metals with no moment on V to Ni or in an f shell in our tests, it told rightly whether a magnet has a net moment or is an antiferromagnet in 4 of 7, gave moments to 7 of 18 that have no magnetic order, and made weak magnets' moments several times too large. Its competing phases and elements may have used any of our builds. Put on one zero, their energies agreed within 0.13 meV per atom in nine of ten, but about one magnetic run in fifty ended in another state."}, "notes": ["The moments are spins alone, and a site's is that within a sphere whose radius is about 0.4 of its atom's shortest bond.", "A label such as Ti1 counts that element's sites, in the structure's order.", "The values with spin–orbit coupling rest on a further run, with no atom moved and the spins started along c. All the others leave it out.", "r²SCAN can give a metal moments that are too large, or that the real one lacks, and can choose the wrong order."], "caution": "Some of these results are doubtful; see the notes after them.", "values": {"magnetic_order": "ferromagnetic", "kind_of_order_is_decided_in_this_method": true, "net_moment_μB_per_formula_unit": 13.49, "magnetisation_T": 0.54, "site_moments_μB": {"Ti1": 0.83, "Ti2": 0.74, "Ti3": 0.84, "Ti4": 0.75, "Ti5": 0.8, "Sn1": -0.05, "Sn2": -0.05, "Sb": -0.05}, "spin_polarisation_at_fermi_level_percent": -29, "with_spin_orbit": {"sizes_of_spin_moments_μB": {"Ti": 0.8}, "net_spin_moment_μB_per_formula_unit": 13.61}, "without_it_on_the_same_k_points": {"sizes_of_spin_moments_μB": {"Ti": 0.8}, "net_spin_moment_μB_per_formula_unit": 13.62}, "list_of_orders": [{"order": "parallel spins", "energy_meV_per_magnetic_atom": 0}, {"order": "spins opposed in none of the other Ti5–Ti5 pairs at 2.62 Å, all of the Ti4–Ti4 pairs at 2.63 Å, none of the Ti3–Ti4 pairs at 2.63 Å, none of the Ti3–Ti3 pairs at 2.64 Å and none of the Ti1–Ti5 pairs at 3.22 Å (0.7 μB on only 5/6 of the Ti)", "energy_meV_per_magnetic_atom": 14.3}, {"order": "spins opposed in none of the Ti2–Ti2 pairs at 2.61 Å, none of the other Ti5–Ti5 pairs at 2.62 Å, none of the Ti4–Ti4 pairs at 2.63 Å, none of the Ti3–Ti4 pairs at 2.63 Å and all of the Ti3–Ti3 pairs at 2.64 Å (0.7 μB on only 5/6 of the Ti)", "energy_meV_per_magnetic_atom": 14.4}, {"order": "spins opposed in all of the Ti2–Ti2 pairs at 2.61 Å, none of the other Ti5–Ti5 pairs at 2.62 Å and all of the Ti1–Ti5 pairs at 3.22 Å (0.7 μB on only 2/3 of the Ti)", "energy_meV_per_magnetic_atom": 16.3}]}, "structure": {"cell": {"a": 5.261, "b": 5.26, "c": 10.522}, "sites": [["Ti", "2i", 0.2502, 0, 0], ["Ti", "2j", 0.2481, 0, 0.5], ["Ti", "2r", 0, 0.5, 0.1253], ["Ti", "2r", 0, 0.5, 0.3751], ["Ti", "4v", 0.5, 0.2494, 0.2502], ["Sn", "1f", 0.5, 0.5, 0], ["Sn", "2q", 0, 0, 0.2501], ["Sb", "1h", 0.5, 0.5, 0.5]], "relaxed_in": "r²SCAN", "starting_structure": "a calculated one from the Alexandria database"}, "ground_state": {"method": "r²SCAN", "program": "dft", "energy_above_hull_meV_per_atom": 2}, "notes_on_the_results": {"notes": ["By their coarse meshes of k-points, the list's energies can be several meV off.", "The polarisation is averaged over about 0.1 eV, and is negative since it favours the minority spin.", "This is the lowest state found from 44 collinear starts. The list's distances and energies, per Ti, are from rougher runs with fewer k-points, on the structure relaxed from parallel spins. With the two compared states relaxed and with the full k-points, the best other state (spins opposed in none of the Ti2–Ti2 pairs at 2.61 Å, none of other Ti5–Ti5 at 2.62 Å, none of Ti4–Ti4 at 2.63 Å, none of Ti3–Ti4 at 2.63 Å, all of Ti3–Ti3 at 2.64 Å and half of Ti1–Ti5 at 3.22 Å) lies 10.7 meV per Ti higher. The list leaves out further states, from +16.4 up."]}}